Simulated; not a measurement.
{"formula": "SrGa4Sn2", "space_group": "C2/c", "property": "plasma frequency and Fermi velocity", "method": {"name": "r²SCAN", "program": "The DFT code and BoltzTraP2 26.3.1", "known_error": "In our tests on 28 metals, its plasma frequencies missed the measured ones by 13% in the median and were mostly too high, most of all in the magnets Fe and FeSn, at 1.7 and 2.6 times the measured."}, "notes": ["BoltzTraP2 interpolated the bands from 3736 irreducible k-points. The sums over the Fermi surface are at 300 K, without spin–orbit coupling. The plasma frequency is Drude's, unscreened. All electrons are taken to have one mean free path λ, which isn't calculated. Correlations that make electrons heavier are left out.", "The remaining notes are on the crystal's structure and ground state.", "r²SCAN puts grey tin, the reference for Sn, about 0.1 eV per atom too far below white tin, the metal (against the real difference in Mehl et al., arXiv:2010.07168). So a metal's formation energy can be about 0.1 eV too high for each Sn atom, as our fit to measured intermetallics also finds, with a wide scatter. That changes its energy above the hull only where elemental Sn is a competing phase."], "caution": "The crystal's structure or ground state is in some doubt; see the notes after the results.", "structure": {"cell": {"a": 16.099, "b": 6.346, "c": 6.388, "beta": 90.3}, "sites": [["Sr", "4e", 0, 0.2468, 0.25], ["Ga", "8f", 0.082, 0.2643, 0.7553], ["Ga", "8f", 0.1662, 0.4254, 0.0783], ["Sn", "8f", 0.1775, 0.0776, 0.4132]], "relaxed_in": "r²SCAN", "starting_structure": "a calculated one from the Alexandria database"}, "values": {"plasma_frequency_eV": 4.35, "rms_fermi_velocity_1e5_m_per_s": 8.53, "resistivity_times_mean_free_path_1e-16_ohm_m2": 23.6, "lowest_plasma_frequency_eV": 2.51, "highest_plasma_frequency_eV": 5.12, "resistivity_times_mean_free_path_along_best_axis_1e-16_ohm_m2": 17.7, "resistivity_times_mean_free_path_along_worst_axis_1e-16_ohm_m2": 58.0}, "ground_state": {"method": "r²SCAN", "program": "dft", "energy_above_hull_meV_per_atom": 120, "magnetic_order": "none"}, "notes_on_the_results": {"notes": ["The plasma frequency is 5.12 eV along c, 4.91 along b and 2.51 along a, with a root mean square of 4.35. On their own k-mesh, these sums have 0.23 states per eV and atom at the Fermi level.", "The resistivity times λ is 17.7 × 10⁻¹⁶ Ω m² along c, 18.8 along b and 58.0 along a, with a harmonic mean of 23.6.", "The remaining notes are on the crystal's structure and ground state.", "Started from a learned potential's guess instead, DFT relaxes the crystal into another form, with space group C2/c and 24.22 Å³ per atom, which is 18 meV per atom lower, and which the energy above the hull doesn't count."]}, "run_times": {"this_property": ["r²SCAN single point with band energies, 10 runs (14 atoms, 144 k-points): from 10 s (bands at 58 k-points) to 2.2 min (bands at 1,868 k-points) on 16 vCPUs, summing to 8.7 min.", "BoltzTraP2, band interpolation and Boltzmann transport, 4 runs (14 atoms, 6 bands): from 3 s (58 irreducible k-points) to 9 s (1,313 irreducible k-points) on 4 vCPUs (AMD EPYC), summing to 21 s.", "BoltzTraP2, band interpolation and Boltzmann transport (14 atoms, 6 bands, 3,736 irreducible k-points): 36 s on 32 vCPUs (Intel Xeon).", "Together these used 2.7 vCPU-hours."]}}